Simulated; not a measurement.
{"formula": "PtSe2", "space_group": "Pbca", "property": "orbital make-up of the electronic states", "method": {"name": "r²SCAN+rVV10, with Löwdin's projections of the states", "program": "our DFT code", "known_error": "In our tests on 61 crystals, our DFT code and VASP agreed within 0.05 eV on a centre and 1 point on a share nine times in ten, but another choice of orbitals often changes a share by 10 to 60% of itself, and typically moves a centre by 0.1 eV, or by 0.3 for an early metal's d and 0.7 for a metal's p."}, "notes": ["Our DFT code projects the states on free atoms' orbitals, made orthogonal by Löwdin's method, and our own script averages over energy, so counts and shares are approximate.", "A shell's centre is the mean energy of the middle 80% of its filled states, over all its element's atoms, and its marks are the means around their 10% and 90% points. Its count includes its share of the bonds, so a formally empty shell has one too.", "Energies are from the valence-band top, and states are counted down to −12 eV, or −17 for Se 4p. A shell may have gaps between its marks, so its centre is a mean and needn't be a level. Weight in a distant band can pull a mark far out, and the centre too.", "The shares of the highest filled and the lowest empty state are means over any states that are degenerate with them. Those within 0.3 eV can differ, since a flatter band nearby can outweigh that state.", "The rest of the states lies in shells that aren't named, such as most elements' outer s, or in no orbital, as between the atoms. Most metals' empty p shells aren't projected on, so their neighbours' counts and shares take in part of that weight.", "These states are calculated without spin–orbit coupling, which would split Pt 5d and Se 4p."], "caution": "The crystal's structure or ground state is in some doubt; see the notes after the results.", "values": {"filled_shells": {"Pt 5d": {"electrons_per_atom": 8.7, "centre_eV": -2.99, "lower_mark_eV": -5.7, "upper_mark_eV": -1.3}, "Se 4p": {"electrons_per_atom": 4.2, "centre_eV": -4.17, "lower_mark_eV": -7.1, "upper_mark_eV": -1.2}}, "shares_within_0.3_eV_of_the_valence_band_top_percent": {"Se 4p": 50, "Pt 5d": 36, "the rest": 14}, "shares_within_0.3_eV_of_the_conduction_band_bottom_percent": {"Se 4p": 67, "Pt 5d": 20, "the rest": 14}, "shares_of_the_highest_filled_state_percent": {"Pt 5d": 42, "Se 4p": 41, "the rest": 17}, "shares_of_the_lowest_empty_state_percent": {"Se 4p": 51, "Pt 5d": 33, "the rest": 16}}, "structure": {"cell": {"a": 5.708, "b": 5.856, "c": 8.227}, "sites": [["Pt", "4a", 0, 0, 0], ["Se", "8c", 0.1124, 0.1207, 0.4099]], "relaxed_in": "r²SCAN+rVV10", "starting_structure": "a calculated one from the Alexandria database"}, "ground_state": {"method": "r²SCAN+rVV10", "program": "our DFT code", "energy_above_hull_meV_per_atom": 133, "magnetic_order": "none"}, "notes_on_the_results": {"notes": ["The remaining notes are on the crystal's structure and ground state.", "The crystal lies 133 meV per atom above another structure of this formula, a measured one (COD 1539198) in space group P-3m1.", "At its size, the gap in r²SCAN+rVV10 is typically 20 to 40% too narrow, by our tests, and can be under half the real one."]}, "run_times": {"this_property": ["Our DFT code, r²SCAN+rVV10 single point with density of states (12 atoms, 75 k-points, 700-point k-mesh for the density of states): 28 s on 16 vCPUs (AMD EPYC)."]}}